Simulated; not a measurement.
{"material": "amorphous SiO₂/largely crystalline HfO₂ with an oxide layer of 75% Nb and 25% Mg", "family": "dipole layers between amorphous silica and largely crystalline hafnia", "design": {"dopant": "Mg", "codopant": "Nb", "share": 75}, "added_cations_1e14_per_cm2": {"Mg": 1.81, "Nb": 5.44}, "method": "Learned potentials made this structure. NEP89 quenched the two films, and PET-MAD relaxed them, and then, with every mass set to 25 u, melted the middle of the stack at 5000 K, held it at 3200 K for 4.5 ps, cooled it to 1400 K in 9 ps and then to 100 K, and relaxed it. r²SCAN at 500 eV (PAW, Γ point, dipole correction) then relaxed it for up to 12 steps, towards 0.12 eV/Å. Atoms tagged 0 stayed where the potentials put them, and those tagged 2 moved as one body. The undoped stacks' and crystalline oxides' values were calculated beforehand in the DFT code, with the same PAW files. A threshold shift is the vacuum step of a blank, which is the same stack with a layer of HfO₂, less this stack's.", "check_against_measurements": "This method missed its check: for six elements, differences between mean shifts were 0.32 V off, where 0.25 was allowed and predicting no change gives 0.44. That supports a large change's direction, and not its size. The other quantities are unchecked. No measured shift was compared for Nb.", "limits": "There is no silicon channel, gate metal or fixed charge, and the layer was put at the interface by hand. The potentials have no explicit long-range electrostatics. PET-MAD's energies favour large dipoles more than r²SCAN's do, so it probably exaggerates differences between layers. The slab's free faces can set its gap. The melt's height is fixed by an assumed volume for each oxide, which the added thickness mostly repeats.", "note": "This is one small glass. Its step scatters from glass to glass by 0.6 to 1.2 V, depending on the layer, so only the mean of many is a prediction. A state's shares are as the DFT code divides it among the atoms, and another division would give other shares.", "zero_of_the_shifts": "The blank only adds HfO₂ to HfO₂, which should shift nothing, yet its vacuum step lies 0.26 ± 0.05 V from that of the stack with no layer, for an unknown cause. So the zero of these shifts is unsure by about that much, and those from the blank were mostly more negative than the measured ones. This layer's mean shift is negative from the blank and positive from the stack with no layer, so the calculation doesn't show which way it moves a threshold.", "threshold_shift_of_all_cells_V": {"mean": -0.23, "standard_error": 0.07, "cells": 128, "mean_from_the_stack_with_no_layer": 0.035}, "r2SCAN": {"vacuum_step_hafnia_less_silica_eV": -0.816, "slab_gap_eV": 2.797, "highest_filled_state_shares": {"O": 0.96, "Si": 0.0, "Hf": 0.03, "Nb": 0.01, "Mg": 0.01}, "lowest_empty_state_shares": {"O": 0.32, "Si": 0.02, "Hf": 0.0, "Nb": 0.66, "Mg": 0.0}, "threshold_shift_V": -0.274, "largest_force_left_eV_per_angstrom": 0.529, "dopants": {"Mg": {"effective_coordination_number": 5.08, "oxygen_bond_angstrom": 2.054, "share_of_its_oxygens_on_Si": 0.18, "share_of_its_oxygens_on_Hf": 0.73}, "Nb": {"effective_coordination_number": 4.33, "oxygen_bond_angstrom": 1.905, "share_of_its_oxygens_on_Si": 0.19, "share_of_its_oxygens_on_Hf": 0.62}}, "Si_O_Si_bridges": 45, "oxygens_on_one_Si": 7, "O_O_bonds": 0}, "structure_from_the_learned_potentials": {"cell_angstrom": [10.5, 10.5, 29.0], "elements": "O O O Si O O Si Si O O O O O O Si O O Si Si O O O Si O O Si Si Si Si O O O Si Si O O O O O O O O O Si O Si O O O O O O Si Si Si O Si O Si O Si O O Si O Si Si O O O O O O O Hf Hf O O O Hf O O O Hf O Hf Hf O O O O Hf O Hf O O Hf O Hf O Hf O O Hf O Hf O O O O O O Hf O O O O Hf Hf Hf O O O O O Hf O Hf O O O Hf Hf Hf O O Hf O Hf O O O O O O Nb O O O O O O Nb O Nb O Nb O O Mg O Nb Mg O O O O O Nb", "tags": "0101010001001100011110011111000000101000011100110011001110000000111100112121111221111222211111112111122221221222211122112221111212112112212211211111111111111111111111111", "positions_angstrom": [[1.491, 1.993, 8.647], [2.427, 4.013, 10.207], [9.067, 2.102, 5.141], [4.464, 9.234, 11.597], [9.126, 8.83, 7.298], [0.699, 5.888, 11.223], [10.117, 4.784, 8.022], [3.852, 3.66, 6.31], [1.049, 8.034, 7.365], [4.583, 8.552, 10.149], [8.272, 7.332, 5.298], [5.706, 0.946, 7.868], [7.226, 2.05, 9.728], [0.503, 10.09, 8.744], [5.2, 6.271, 6.924], [8.322, 10.027, 5.103], [3.523, 3.583, 7.87], [0.622, 0.966, 9.526], [2.358, 4.011, 11.832], [0.702, 3.804, 12.226], [5.634, 7.351, 14.709], [2.605, 4.09, 5.397], [10.39, 8.672, 8.301], [1.349, 0.895, 10.968], [8.862, 5.681, 11.962], [8.487, 1.981, 10.77], [7.345, 9.789, 11.131], [9.989, 4.659, 11.228], [1.323, 4.971, 5.772], [8.034, 4.657, 5.495], [4.728, 7.453, 5.918], [4.507, 6.543, 8.372], [7.152, 0.854, 8.619], [3.943, 8.838, 6.214], [2.321, 7.48, 9.843], [4.949, 4.838, 6.22], [9.972, 4.589, 9.587], [9.481, 3.463, 7.318], [6.614, 1.457, 5.422], [8.233, 0.871, 7.4], [0.058, 4.29, 5.032], [7.338, 9.973, 9.521], [2.946, 2.559, 12.322], [3.684, 7.817, 9.013], [1.112, 4.947, 7.4], [1.286, 8.006, 5.753], [9.645, 1.47, 9.794], [3.658, 1.75, 9.96], [4.82, 10.1, 5.788], [6.773, 6.34, 7.185], [8.896, 3.344, 11.454], [10.225, 7.807, 9.661], [9.26, 3.594, 5.701], [5.319, 1.043, 6.277], [2.801, 2.862, 9.102], [3.98, 8.056, 12.634], [2.885, 1.275, 11.329], [9.29, 6.03, 7.383], [9.034, 8.709, 5.674], [0.013, 8.662, 5.024], [8.076, 6.075, 6.302], [2.578, 8.879, 5.364], [1.52, 6.485, 5.275], [8.101, 0.973, 5.777], [7.881, 8.376, 11.75], [0.925, 7.374, 10.699], [0.446, 8.439, 13.599], [0.88, 8.328, 12.029], [3.565, 8.89, 7.793], [4.25, 2.17, 5.881], [3.459, 10.42, 11.93], [5.902, 9.891, 11.834], [7.117, 5.468, 23.269], [9.682, 0.787, 18.647], [4.404, 5.705, 23.369], [3.089, 9.658, 19.088], [0.942, 1.192, 14.089], [3.532, 9.737, 21.116], [0.031, 2.098, 16.263], [4.521, 1.802, 23.408], [8.428, 0.354, 23.411], [3.153, 1.198, 18.733], [7.824, 4.198, 20.187], [1.413, 5.454, 18.957], [1.181, 10.438, 17.188], [7.186, 7.396, 22.583], [1.622, 3.661, 21.8], [5.483, 7.418, 23.802], [0.202, 3.585, 23.388], [6.188, 10.175, 14.549], [3.277, 5.48, 18.11], [0.955, 1.76, 18.104], [10.474, 6.968, 19.276], [8.523, 2.599, 15.835], [8.416, 1.556, 21.094], [3.228, 5.197, 12.517], [9.779, 9.176, 23.204], [2.054, 3.347, 17.485], [4.638, 6.181, 19.476], [10.305, 8.404, 16.597], [10.447, 9.069, 18.556], [8.245, 8.153, 23.976], [8.532, 6.278, 21.438], [9.395, 5.205, 22.963], [5.912, 2.052, 21.976], [3.725, 3.146, 18.585], [2.935, 2.212, 22.327], [5.115, 5.492, 21.554], [1.268, 10.11, 19.861], [2.55, 5.118, 22.806], [3.199, 0.094, 23.568], [8.704, 9.109, 21.494], [6.606, 3.974, 21.821], [6.622, 6.969, 19.881], [2.631, 6.57, 20.311], [2.446, 3.874, 19.993], [10.478, 6.865, 23.449], [4.394, 9.032, 23.038], [1.914, 7.862, 16.143], [0.01, 0.029, 15.513], [4.852, 3.752, 23.883], [5.712, 0.113, 23.529], [8.24, 3.392, 22.867], [8.455, 8.38, 18.842], [8.531, 5.618, 17.503], [8.525, 6.299, 19.424], [5.324, 4.137, 19.33], [9.606, 1.897, 22.745], [7.038, 4.062, 15.552], [0.427, 0.448, 23.356], [6.468, 9.185, 17.286], [8.725, 2.477, 19.351], [7.048, 0.212, 21.903], [9.693, 6.136, 15.908], [7.524, 2.784, 17.749], [3.098, 7.446, 23.264], [1.908, 0.316, 21.835], [3.731, 9.005, 16.247], [1.514, 6.923, 22.057], [6.019, 8.866, 21.635], [0.593, 1.923, 21.246], [0.369, 5.239, 21.299], [1.056, 8.892, 22.172], [1.944, 3.783, 14.69], [1.055, 5.972, 16.854], [6.587, 8.872, 19.159], [4.655, 8.308, 19.079], [0.424, 7.004, 14.397], [5.976, 5.914, 12.668], [1.953, 8.238, 18.166], [8.25, 6.802, 14.509], [8.931, 2.2, 13.949], [0.462, 2.952, 14.153], [3.196, 6.416, 15.091], [5.513, 8.952, 15.685], [9.768, 4.277, 15.216], [7.658, 6.752, 12.815], [8.563, 0.526, 15.807], [5.755, 6.079, 17.59], [2.711, 4.728, 16.208], [10.375, 3.48, 18.914], [6.306, 4.368, 17.214], [8.072, 0.297, 13.864], [4.654, 3.556, 16.793], [9.659, 9.422, 13.847], [6.597, 0.076, 19.789], [1.553, 9.174, 14.59], [8.125, 0.63, 11.761], [4.263, 6.476, 13.538]]}, "structure_after_r2SCAN": {"cell_angstrom": [10.5, 10.5, 29.0], "elements": "O O O Si O O Si Si O O O O O O Si O O Si Si O O O Si O O Si Si Si Si O O O Si Si O O O O O O O O O Si O Si O O O O O O Si Si Si O Si O Si O Si O O Si O Si Si O O O O O O O Hf Hf O O O Hf O O O Hf O Hf Hf O O O O Hf O Hf O O Hf O Hf O Hf O O Hf O Hf O O O O O O Hf O O O O Hf Hf Hf O O O O O Hf O Hf O O O Hf Hf Hf O O Hf O Hf O O O O O O Nb O O O O O O Nb O Nb O Nb O O Mg O Nb Mg O O O O O Nb", "tags": "0101010001001100011110011111000000101000011100110011001110000000111100112121111221111222211111112111122221221222211122112221111212112112212211211111111111111111111111111", "positions_angstrom": [[1.491, 1.993, 8.647], [2.339, 4.166, 10.017], [9.067, 2.102, 5.141], [4.496, 9.418, 11.563], [9.126, 8.83, 7.298], [0.904, 5.835, 11.184], [10.117, 4.784, 8.022], [3.852, 3.66, 6.31], [1.049, 8.034, 7.365], [4.564, 8.732, 10.101], [8.272, 7.332, 5.298], [5.706, 0.946, 7.868], [7.222, 2.073, 9.699], [0.4, 10.112, 8.803], [5.2, 6.271, 6.924], [8.322, 10.027, 5.103], [3.523, 3.583, 7.87], [0.603, 1.006, 9.55], [2.146, 4.406, 11.604], [0.61, 3.9, 12.177], [6.213, 7.693, 14.151], [2.605, 4.09, 5.397], [10.39, 8.672, 8.301], [1.352, 0.892, 10.976], [8.957, 5.903, 11.915], [8.471, 2.093, 10.76], [7.414, 9.899, 11.19], [9.908, 4.718, 11.249], [1.323, 4.971, 5.772], [8.034, 4.657, 5.495], [4.728, 7.453, 5.918], [4.507, 6.543, 8.372], [7.152, 0.854, 8.619], [3.943, 8.838, 6.214], [2.408, 7.403, 9.759], [4.949, 4.838, 6.22], [9.949, 4.673, 9.598], [9.481, 3.463, 7.318], [6.614, 1.457, 5.422], [8.233, 0.871, 7.4], [0.058, 4.29, 5.032], [7.414, 10.01, 9.558], [2.694, 2.857, 12.224], [3.751, 7.852, 9.008], [1.112, 4.947, 7.4], [1.286, 8.006, 5.753], [9.688, 1.665, 9.815], [3.637, 1.9, 10.029], [4.82, 10.1, 5.788], [6.773, 6.34, 7.185], [8.736, 3.49, 11.457], [10.302, 7.756, 9.648], [9.26, 3.594, 5.701], [5.319, 1.043, 6.277], [2.765, 2.912, 9.088], [4.118, 8.169, 12.543], [2.831, 1.442, 11.383], [9.29, 6.03, 7.383], [9.034, 8.709, 5.674], [0.013, 8.662, 5.024], [8.076, 6.075, 6.302], [2.578, 8.879, 5.364], [1.52, 6.485, 5.275], [8.101, 0.973, 5.777], [8.006, 8.558, 11.892], [1.054, 7.354, 10.63], [0.917, 8.471, 13.51], [1.158, 8.343, 11.904], [3.565, 8.89, 7.793], [4.25, 2.17, 5.881], [3.542, 10.635, 11.97], [5.945, 10.034, 11.791], [7.904, 5.595, 23.074], [10.435, 0.91, 18.471], [5.192, 5.832, 23.174], [3.842, 9.774, 18.888], [1.724, 1.149, 14.02], [4.3, 9.85, 20.906], [0.725, 2.16, 16.105], [5.308, 1.93, 23.213], [9.216, 0.481, 23.216], [3.962, 1.301, 18.55], [8.582, 4.329, 19.993], [2.11, 5.531, 18.796], [1.992, 10.55, 17.011], [7.973, 7.523, 22.387], [2.409, 3.788, 21.604], [6.27, 7.545, 23.606], [0.989, 3.713, 23.193], [6.764, 10.451, 14.484], [3.962, 5.586, 17.91], [1.732, 1.816, 17.948], [11.197, 7.079, 19.128], [9.188, 2.649, 15.687], [9.187, 1.694, 20.896], [3.28, 5.416, 12.277], [10.566, 9.303, 23.009], [2.798, 3.397, 17.301], [5.349, 6.306, 19.252], [11.015, 8.582, 16.51], [11.174, 9.167, 18.466], [9.032, 8.281, 23.78], [9.319, 6.405, 21.242], [10.182, 5.332, 22.767], [6.699, 2.179, 21.78], [4.485, 3.249, 18.362], [3.722, 2.339, 22.131], [5.902, 5.62, 21.359], [2.034, 10.303, 19.663], [3.337, 5.245, 22.61], [3.986, 0.222, 23.373], [9.491, 9.236, 21.298], [7.394, 4.101, 21.625], [7.351, 7.07, 19.637], [3.39, 6.688, 20.122], [3.234, 3.986, 19.794], [11.265, 6.992, 23.253], [5.181, 9.159, 22.843], [2.544, 7.962, 16.042], [0.658, 0.093, 15.428], [5.639, 3.88, 23.688], [6.5, 0.24, 23.333], [9.027, 3.52, 22.672], [9.184, 8.487, 18.654], [9.142, 5.671, 17.354], [9.247, 6.402, 19.251], [6.095, 4.291, 19.063], [10.393, 2.024, 22.55], [7.728, 4.107, 15.367], [1.214, 0.575, 23.16], [7.164, 9.179, 17.013], [9.506, 2.628, 19.16], [7.836, 0.34, 21.707], [10.33, 6.089, 15.734], [8.274, 2.903, 17.594], [3.885, 7.573, 23.069], [2.695, 0.443, 21.64], [4.366, 9.122, 16.065], [2.301, 7.05, 21.862], [6.806, 8.994, 21.44], [1.364, 2.059, 21.046], [1.152, 5.354, 21.094], [1.843, 9.019, 21.976], [2.499, 3.936, 14.591], [1.689, 6.069, 16.707], [7.323, 8.977, 18.906], [5.385, 8.411, 18.858], [0.912, 7.019, 14.244], [6.187, 5.792, 12.661], [2.658, 8.343, 18.038], [8.728, 6.85, 14.498], [9.695, 2.158, 13.8], [1.164, 2.891, 14.009], [3.844, 6.496, 14.957], [6.121, 9.098, 15.447], [10.399, 4.287, 15.072], [7.796, 6.92, 12.971], [9.202, 0.603, 15.728], [6.405, 6.216, 17.298], [3.425, 4.794, 16.055], [11.152, 3.657, 18.735], [7.028, 4.52, 17.029], [8.684, 0.366, 13.787], [5.371, 3.683, 16.581], [10.191, 9.496, 13.798], [7.352, 0.17, 19.557], [2.106, 9.155, 14.43], [8.214, 0.747, 11.759], [4.528, 6.498, 13.235]]}, "run_times": ["melt and quench of 2 cells with the learned potential PET-MAD, 64 runs (169 atoms): 3,470 to 7,090 s each on 4 vCPUs (AMD EPYC, Intel Xeon).", "r²SCAN relaxation, 128 runs (169 atoms): 114 to 1,054 s each on 16 vCPUs (AMD EPYC, Intel Xeon).", "HSE06 single point, 4 runs (169 atoms): 475 to 845 s each on 16 vCPUs (AMD EPYC, Intel Xeon)."]}